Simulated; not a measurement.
{"formula": "DyPtGa", "space_group": "Pnma", "property": "electron–phonon coupling and superconductivity", "method": {"name": "Harmonic phonons and their coupling to the electrons by linear response in r²SCAN, without spin–orbit coupling, and then the isotropic Eliashberg equations, with an assumed μ* of 0.13, the conventional value (arXiv:cond-mat/9604124), which we take at the phonons' root mean square energy", "program": "our DFT code", "known_error": "In our tests on 39 superconductors it gave 0.3 to 5.5 times the measured transition temperature, and typically 1.3 times, on 20 its λ was typically 1.5 times the value inferred from experiment, and a few metals that hardly superconduct, or don't, got transitions of up to 12 K, but no crystal in those tests has 4f moments."}, "notes": ["The mesh of phonons stands for a supercell 12 Å wide. The electrons' smearing of 0.4 eV, with which the phonons were calculated, can hide a weak charge-density wave. For the sums over the Fermi surface, the phonons and their coupling were interpolated onto a much denser mesh.", "With an eighth of the points on the mesh for the Fermi surface, λ comes out within 1%, and the transition within 0.1 K. The full mesh's density of states is within 3% of the converged one. The phonons' own mesh wasn't refined. At q = (0, 0, 0.5), q = (0, 0.5, 0.5), q = (0.5, 0, 0.5) and q = (0.5, 0.5, 0.5) in the reciprocal axes of the cell that is given, where a distortion would double the primitive cell, the phonons are merely interpolated, so an instability there could be missed.", "The 4f moments of Dy, which would break the pairs and could remove any transition, are left out. Spin–orbit coupling is left out, which may matter with Pt.", "Our own script gets the gap at 0 K, which is Δ and not 2Δ, from the isotropic transition by Mitrović's fit, the coherence length from that gap, and the penetration depth from λ and the plasma energy, as means over directions for a crystal without defects.", "The remaining notes are on the crystal's structure and ground state.", "Dy is calculated as trivalent, with its 4f electrons held in the core, so their moment and levels are left out. Its PAW file is pslibrary's, regenerated with an added f projector that was set by agreement with VASP.", "The ground state's values with spin–orbit coupling are our DFT code's without it, plus the changes that VASP finds in r²SCAN, since our DFT code can't add it with our PAW files that hold 4f electrons in the core."], "caution": "Some of these results are doubtful; see the notes after them.", "structure": {"cell": {"a": 6.883, "b": 4.413, "c": 7.612}, "sites": [["Dy", "4c", 0.014, 0.25, 0.2002], ["Pt", "4c", 0.2783, 0.25, 0.9043], ["Ga", "4c", 0.1749, 0.25, 0.577]], "relaxed_in": "r²SCAN", "starting_structure": "a calculated one from the Materials Project"}, "values": {"electron_phonon_coupling_lambda": 0.53, "lambda_by_the_element_that_moves": {"Dy": 0.19, "Pt": 0.22, "Ga": 0.12}, "three_lowest_branches_share_of_lambda_percent": 29, "most_strongly_coupled_share_of_the_zone_that_gives_half_of_lambda_percent": 45, "superconducting_temperature_without_4f_moments_K": 0.88, "superconducting_temperature_at_other_mu_star_without_4f_moments_K": {"0.10": 1.4, "0.16": 0.48}, "superconducting_temperature_anisotropic_without_4f_moments_K": 0.9, "superconducting_temperature_by_mcmillans_formula_without_4f_moments_K": 1.0, "superconducting_temperature_by_allen_and_dynes_formula_without_4f_moments_K": 1.0, "superconducting_gap_without_4f_moments_meV": 0.13, "london_penetration_depth_without_4f_moments_nm": 58, "coherence_length_without_4f_moments_nm": 520, "sommerfeld_coefficient_with_phonon_enhancement_mJ_per_K2_per_mol_of_formula_units": 5.4, "states_of_both_spins_at_fermi_level_per_eV_per_atom": 0.5, "plasma_energy_eV": 4.2, "root_mean_square_fermi_speed_1e6_m_per_s": 0.51, "coupling_weighted_logarithmic_mean_phonon_energy_meV": 9.4, "coupling_weighted_root_mean_square_phonon_energy_meV": 12, "lambda_times_mean_square_phonon_energy_meV2": 76, "phonon_energy_below_which_half_of_lambda_lies_meV": 9.7, "highest_phonon_energy_meV": 25}, "ground_state": {"method": "r²SCAN", "program": "our DFT code", "energy_above_hull_meV_per_atom": 0, "magnetic_order_without_4f_moments": "none"}, "notes_on_the_results": {"notes": ["The anisotropic transition temperature is from equations that let the gap vary over the Fermi surface, and follow the density of states away from the Fermi level. At a quarter of that temperature, the middle 90% of the states at the Fermi level have gaps of 0.120 to 0.156 meV, a spread of 26% of their mean. With a transition under 1 K, that spread is unsure, and isn't among the values.", "The remaining notes are on the crystal's structure and ground state.", "Learned potentials relaxed some other structures of this formula and put them higher, and DFT didn't calculate them, so one may still be lower."]}, "run_times": {"this_property": ["Our DFT code, r²SCAN single point (12 atoms, 54 k-points): 14 s on 4 vCPUs (Intel Xeon).", "Our DFT code, r²SCAN single point (12 atoms, 400 k-points): 28 s on 16 vCPUs (Intel Xeon).", "Our DFT code, r²SCAN relaxation (12 atoms, 168 k-points, 3 steps): 16 s on 16 vCPUs (Intel Xeon).", "Our DFT code, r²SCAN DFPT electron–phonon coupling with its ground state, Boltzmann resistivity and Eliashberg equations (12 atoms, 216 k-points, 8-point q-mesh, 4,096-point fine k- and q-mesh): 1.8 h on 60 vCPUs (Intel Xeon).", "Together these used 107 vCPU-hours."]}}